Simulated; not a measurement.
{"formula": "Ca2GaRhO5", "space_group": "Cmc2_1", "property": "Pockels effect", "method": {"name": "r²SCAN perturbation theory for χ⁽²⁾, the Raman tensors, the Born charges and the vibrations at Γ, in a clamped cell at 0 K and at low optical frequency", "program": "The DFT code, with our own scripts for combining those by Veithen, Gonze and Ghosez's formula", "known_error": "In our tests on ten bulk crystals with gaps over 1.5 eV in r²SCAN, a main entry was typically 16% from the measured one and 0.6 to 1.3 times it, but three or four times off against films of AlN and GaN, and other entries were rougher."}, "notes": ["r is in Voigt's notation, with x, y and z along a, b and c. Symmetry gives the entries that aren't listed, and all change sign in the inverted crystal.", "Each largest value is over all polarisations of the light and directions of the field. The field's sense, which isn't given, is the one that makes r positive, and its parts' signs follow that.", "A field E changes the refractive index n by −n³rE/2.", "The remaining notes are on the crystal's structure and ground state.", "In our tests on compounds of Rh, Ir, Pd, Pt or Au with oxygen or a halogen, the gap in r²SCAN was typically 30 to 50% narrower than HSE06's, which may itself be too wide."], "values": {"largest_r_pm_per_V": 1.06, "largest_n3r_pm_per_V": 9.17, "largest_n3r_over_the_permittivity_along_the_field_pm_per_V": 0.7, "of_the_largest_r": {"light_polarised": "along c", "field": "along c", "electrons_part_pm_per_V": -0.55, "ions_part_pm_per_V": 1.62, "clamped_permittivity_along_the_field": 13.0, "vibrations_that_give_most": [{"frequency_cm-1": 74, "part_pm_per_V": 0.59, "kinetic_energy": "41% on Ga, 24% on Rh, 17% on Ca and 17% on O"}, {"frequency_cm-1": 476, "part_pm_per_V": -0.5, "kinetic_energy": "80% on O and 14% on Rh"}, {"frequency_cm-1": 259, "part_pm_per_V": 0.43, "kinetic_energy": "36% on O, 25% on Ga, 24% on Ca and 14% on Rh"}]}, "of_the_largest_n3r": {"light_polarised": "at θ = 23° from z and φ = 90° from x", "field": "at θ = 33° from z and φ = −90° from x", "refractive_index": 2.071, "r_pm_per_V": 1.03, "electrons_part_pm_per_V": -0.27, "ions_part_pm_per_V": 1.3, "vibrations_that_give_most": [{"frequency_cm-1": 476, "part_pm_per_V": -0.38, "kinetic_energy": "80% on O and 14% on Rh"}, {"frequency_cm-1": 74, "part_pm_per_V": 0.31, "kinetic_energy": "41% on Ga, 24% on Rh, 17% on Ca and 17% on O"}]}, "r_pm_per_V": {"r33": 1.06, "r42": -0.79, "r51": 0.44, "r13": 0.37, "r23": -0.28}, "electrons_parts_pm_per_V": {"r33": -0.55, "r42": -0.46, "r51": 0.39, "r13": 0.29, "r23": -0.38}, "ions_parts_pm_per_V": {"r33": 1.62, "r42": -0.34, "r51": 0.05, "r13": 0.08, "r23": 0.1}, "refractive_indices_for_light_polarised": {"along a": 2.375, "along b": 2.241, "along c": 2.046}}, "structure": {"cell": {"a": 3.219, "b": 12.875, "c": 10.188}, "sites": [["Ca", "4a", 0, 0.0976, 0], ["Ca", "4a", 0, 0.1455, 0.3691], ["Ga", "4a", 0, 0.466, 0.2206], ["Rh", "4a", 0, 0.2193, 0.642], ["O", "4a", 0, 0.0616, 0.6294], ["O", "4a", 0, 0.2726, 0.011], ["O", "4a", 0, 0.3085, 0.2651], ["O", "4a", 0, 0.3823, 0.6697], ["O", "4a", 0, 0.4961, 0.8931]], "relaxed_in": "r²SCAN", "starting_structure": "a calculated one from the Alexandria database"}, "ground_state": {"method": "r²SCAN", "program": "dft", "energy_above_hull_meV_per_atom": 28, "magnetic_order": "none"}, "notes_on_the_results": {"notes": ["The electrons' response keeps r²SCAN's own gap, which is about 1.9 eV on its k-mesh, though a mesh can miss the band edges. The cell is clamped, as above its acoustic resonances, so the part that a piezoelectric strain adds is left out.", "The ratio of n³r to the clamped permittivity along the field is largest for about the same light and field as r."]}, "run_times": {"this_property": ["r²SCAN DFPT Raman tensors and χ⁽²⁾ with their ground state (18 atoms, 147 k-points, further k-points of its own for the field's response): 2.3 min on 16 vCPUs (Intel Xeon).", "r²SCAN DFPT Γ-point phonons, permittivity and Born charges with their ground state (18 atoms, 96 k-points, further k-points of its own for the field's response): 91 s on 16 vCPUs (AMD EPYC).", "Together these used 62 vCPU-minutes."]}}